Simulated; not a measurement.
{"material": "amorphous SiO₂/largely crystalline HfO₂ with an oxide layer of 50% B and 50% P", "family": "dipole layers between amorphous silica and largely crystalline hafnia", "design": {"dopant": "P", "codopant": "B", "share": 50}, "added_cations_1e14_per_cm2": {"B": 3.63, "P": 3.63}, "method": "Learned potentials made this structure. NEP89 quenched the two films, and PET-MAD relaxed them, and then, with every mass set to 25 u, melted the middle of the stack at 5000 K, held it at 3200 K for 4.5 ps, cooled it to 1400 K in 9 ps and then to 100 K, and relaxed it. r²SCAN at 500 eV (PAW, Γ point, dipole correction) then relaxed it for up to 12 steps, towards 0.12 eV/Å. Atoms tagged 0 stayed where the potentials put them, and those tagged 2 moved as one body. The undoped stacks' and crystalline oxides' values were calculated beforehand in the DFT code, with the same PAW files. A threshold shift is the vacuum step of a blank, which is the same stack with a layer of HfO₂, less this stack's. In trials with P alone, no chain of bonds joined the silica to the hafnia in 3 of 16 cells. The shift of such a cell is that of two separate faces with the oxide between them, and not of a bonded gate stack.", "check_against_measurements": "This method missed its check: for six elements, differences between mean shifts were 0.32 V off, where 0.25 was allowed and predicting no change gives 0.44. That supports a large change's direction, and not its size. The other quantities are unchecked. No measured shift was compared for B. No measured shift was compared for P.", "limits": "There is no silicon channel, gate metal or fixed charge, and the layer was put at the interface by hand. The potentials have no explicit long-range electrostatics. PET-MAD's energies favour large dipoles more than r²SCAN's do, so it probably exaggerates differences between layers. The slab's free faces can set its gap. The melt's height is fixed by an assumed volume for each oxide, which the added thickness mostly repeats.", "note": "This is one small glass. Its step scatters from glass to glass by 0.6 to 1.2 V, depending on the layer, so only the mean of many is a prediction. A state's shares are as the DFT code divides it among the atoms, and another division would give other shares.", "zero_of_the_shifts": "The blank only adds HfO₂ to HfO₂, which should shift nothing, yet its vacuum step lies 0.26 ± 0.05 V from that of the stack with no layer, for an unknown cause. So the zero of these shifts is unsure by about that much, and those from the blank were mostly more negative than the measured ones.", "threshold_shift_of_all_cells_V": {"mean": -0.343, "standard_error": 0.113, "cells": 126, "mean_from_the_stack_with_no_layer": -0.078}, "r2SCAN": {"vacuum_step_hafnia_less_silica_eV": -0.601, "slab_gap_eV": 4.26, "highest_filled_state_shares": {"O": 0.96, "Si": 0.0, "Hf": 0.04, "P": 0.0, "B": 0.0}, "lowest_empty_state_shares": {"O": 0.38, "Si": 0.0, "Hf": 0.62, "P": 0.0, "B": 0.0}, "threshold_shift_V": -1.076, "largest_force_left_eV_per_angstrom": 0.047, "dopants": {"B": {"effective_coordination_number": 2.99, "oxygen_bond_angstrom": 1.377, "share_of_its_oxygens_on_Si": 0.58, "share_of_its_oxygens_on_Hf": 0.42}, "P": {"effective_coordination_number": 3.9, "oxygen_bond_angstrom": 1.538, "share_of_its_oxygens_on_Si": 0.2, "share_of_its_oxygens_on_Hf": 0.67}}, "Si_O_Si_bridges": 43, "oxygens_on_one_Si": 10, "O_O_bonds": 0}, "structure_from_the_learned_potentials": {"cell_angstrom": [10.5, 10.5, 30.0], "elements": "O O O O Si O O Si Si Si O O Si O O O O Si Si O O O O O Si Si O Si O O O O O Si Si Si O Si Si Si Si O O O O O O Si O O O O O O O O O O Si Si Si O O Si O O Si O O O Si O O O Hf O O Hf O O O Hf O O Hf O Hf Hf O O O O Hf Hf Hf O O O Hf Hf O O O O O O O Hf Hf Hf Hf O O Hf Hf O O O O Hf O O Hf Hf O Hf O Hf O O O Hf O O O O O O Hf O O O O O O O P O O O B O O P O B O B O B O O P O P O O O", "tags": "010010111110011101101110100110101000000001110010011010100001000001101110212112121222212221121112211222222211111112221111121121121212121222221211111111111111111111111111", "positions_angstrom": [[6.782, 2.084, 7.715], [8.59, 8.414, 11.142], [2.41, 1.189, 8.512], [6.141, 0.869, 5.476], [1.942, 5.071, 12.286], [6.708, 7.78, 6.744], [5.197, 8.85, 10.517], [8.786, 1.109, 12.096], [0.027, 5.097, 10.0], [6.638, 7.637, 14.753], [1.434, 3.561, 12.512], [4.824, 8.987, 5.596], [7.979, 6.825, 7.162], [3.61, 0.45, 10.886], [6.846, 6.764, 10.209], [1.361, 5.586, 10.853], [10.348, 5.186, 8.397], [2.308, 0.497, 9.978], [8.371, 7.209, 10.065], [9.706, 1.882, 8.118], [1.277, 1.369, 10.869], [7.396, 8.513, 13.621], [9.331, 6.02, 10.574], [5.014, 4.557, 7.912], [5.096, 10.387, 10.985], [10.426, 5.354, 6.782], [1.465, 5.712, 6.33], [0.521, 2.621, 11.568], [2.004, 9.431, 9.62], [2.702, 5.34, 8.608], [10.368, 3.545, 10.405], [10.083, 3.88, 6.225], [9.9, 2.142, 12.612], [9.359, 0.531, 8.952], [7.016, 2.098, 6.102], [4.957, 0.007, 6.204], [5.346, 5.989, 5.654], [6.513, 0.741, 8.572], [1.21, 9.049, 8.236], [5.143, 7.518, 6.264], [9.977, 2.309, 6.571], [5.395, 7.06, 12.374], [9.098, 10.232, 12.88], [1.435, 6.182, 13.401], [9.336, 6.486, 6.286], [7.905, 10.429, 8.591], [4.424, 6.314, 9.994], [2.366, 6.455, 7.481], [0.948, 1.643, 6.236], [5.669, 0.179, 12.47], [5.994, 0.903, 10.072], [7.331, 5.355, 7.351], [3.531, 4.891, 12.485], [8.602, 1.874, 5.762], [4.321, 3.73, 10.331], [1.222, 7.476, 8.026], [6.362, 3.542, 5.702], [3.753, 7.246, 7.127], [2.174, 0.802, 6.916], [5.434, 7.275, 10.766], [5.979, 4.816, 6.632], [10.334, 9.829, 8.511], [5.356, 10.391, 7.801], [4.13, 4.898, 9.229], [1.809, 9.721, 6.888], [0.766, 7.555, 15.398], [4.726, 3.923, 11.922], [3.577, 0.885, 6.096], [9.131, 0.897, 10.517], [5.163, 8.028, 15.269], [8.73, 8.685, 12.739], [8.545, 7.534, 8.482], [7.659, 5.548, 22.698], [2.485, 1.436, 20.827], [2.408, 6.667, 22.995], [3.9, 5.956, 19.191], [6.651, 6.131, 14.126], [9.41, 1.415, 22.996], [6.187, 1.963, 16.616], [7.657, 8.074, 22.506], [0.319, 0.662, 19.062], [4.158, 4.083, 24.095], [4.149, 2.826, 22.512], [5.908, 8.039, 24.458], [2.407, 1.418, 22.996], [8.984, 5.526, 17.852], [5.91, 6.665, 22.99], [4.157, 9.332, 24.093], [2.41, 5.233, 24.524], [6.857, 10.005, 17.057], [1.216, 6.519, 18.26], [0.655, 8.073, 22.508], [2.401, 4.872, 18.524], [4.237, 7.574, 20.294], [4.304, 0.363, 20.24], [5.911, 5.231, 24.518], [0.656, 2.824, 22.514], [7.458, 4.193, 15.811], [7.706, 5.66, 19.365], [5.909, 1.416, 22.994], [9.409, 2.788, 24.466], [2.405, 8.04, 24.464], [5.908, 10.48, 24.521], [2.409, 10.482, 24.522], [4.157, 0.301, 22.702], [7.657, 2.823, 22.51], [6.56, 4.114, 18.727], [9.27, 4.431, 16.254], [7.609, 2.574, 20.31], [0.799, 2.498, 20.352], [5.776, 4.162, 16.799], [2.067, 4.662, 16.399], [9.128, 6.929, 20.677], [0.658, 9.329, 24.093], [7.659, 9.328, 24.091], [9.409, 10.478, 24.523], [2.389, 2.203, 15.938], [1.483, 10.167, 16.696], [1.107, 4.676, 20.127], [0.599, 6.828, 20.138], [9.414, 1.848, 20.874], [7.659, 0.299, 22.704], [0.88, 1.477, 17.183], [7.575, 8.654, 20.552], [9.407, 8.037, 24.461], [1.539, 8.308, 17.146], [1.53, 2.855, 18.508], [7.66, 4.082, 24.091], [0.584, 8.752, 19.166], [9.407, 5.231, 24.52], [5.751, 9.412, 20.616], [0.659, 4.08, 24.097], [3.433, 9.208, 19.556], [5.907, 2.791, 24.462], [2.385, 7.013, 20.964], [0.659, 0.297, 22.703], [0.66, 5.546, 22.704], [2.407, 2.79, 24.468], [9.41, 6.664, 22.991], [4.15, 8.076, 22.508], [9.15, 9.762, 20.125], [4.157, 5.55, 22.703], [5.083, 0.678, 18.415], [7.615, 7.798, 16.076], [9.88, 5.591, 14.67], [9.935, 7.694, 13.289], [3.101, 3.524, 16.171], [7.535, 1.32, 18.656], [8.555, 4.302, 20.383], [5.89, 1.612, 20.895], [10.331, 9.906, 19.438], [7.49, 8.026, 18.525], [5.035, 2.455, 12.519], [7.913, 8.8, 17.234], [4.269, 3.821, 15.245], [4.551, 7.241, 16.271], [3.365, 7.694, 16.773], [6.027, 5.968, 12.93], [6.251, 6.822, 20.65], [6.039, 1.515, 12.523], [9.925, 2.601, 16.501], [3.85, 3.54, 17.59], [6.409, 0.947, 17.69], [5.206, 6.105, 16.679], [0.247, 6.753, 14.235], [6.062, 4.777, 12.261], [7.368, 1.814, 12.453], [9.312, 9.264, 17.183]]}, "structure_after_r2SCAN": {"cell_angstrom": [10.5, 10.5, 30.0], "elements": "O O O O Si O O Si Si Si O O Si O O O O Si Si O O O O O Si Si O Si O O O O O Si Si Si O Si Si Si Si O O O O O O Si O O O O O O O O O O Si Si Si O O Si O O Si O O O Si O O O Hf O O Hf O O O Hf O O Hf O Hf Hf O O O O Hf Hf Hf O O O Hf Hf O O O O O O O Hf Hf Hf Hf O O Hf Hf O O O O Hf O O Hf Hf O Hf O Hf O O O Hf O O O O O O Hf O O O O O O O P O O O B O O P O B O B O B O O P O P O O O", "tags": "010010111110011101101110100110101000000001110010011010100001000001101110212112121222212221121112211222222211111112221111121121121212121222221211111111111111111111111111", "positions_angstrom": [[6.782, 2.084, 7.715], [8.931, 8.416, 11.068], [2.41, 1.189, 8.512], [6.141, 0.869, 5.476], [1.998, 5.06, 12.262], [6.708, 7.78, 6.744], [5.114, 8.823, 10.576], [8.828, 1.088, 12.11], [0.037, 5.062, 9.998], [6.884, 7.44, 14.5], [1.456, 3.563, 12.511], [4.824, 8.987, 5.596], [7.979, 6.825, 7.162], [3.617, 0.466, 10.878], [6.924, 6.918, 10.31], [1.371, 5.567, 10.838], [10.348, 5.186, 8.397], [2.312, 0.492, 9.98], [8.463, 7.222, 10.072], [9.706, 1.882, 8.118], [1.283, 1.346, 10.884], [7.522, 8.392, 13.357], [9.304, 5.937, 10.557], [5.014, 4.557, 7.912], [5.085, 10.369, 11.005], [10.426, 5.354, 6.782], [1.465, 5.712, 6.33], [0.547, 2.613, 11.576], [2.012, 9.428, 9.613], [2.702, 5.34, 8.608], [10.409, 3.507, 10.384], [10.083, 3.88, 6.225], [9.914, 2.156, 12.614], [9.359, 0.531, 8.952], [7.016, 2.098, 6.102], [4.957, 0.007, 6.204], [5.346, 5.989, 5.654], [6.513, 0.741, 8.572], [1.21, 9.049, 8.236], [5.143, 7.518, 6.264], [9.977, 2.309, 6.571], [5.414, 6.911, 12.383], [9.216, 10.225, 12.883], [1.592, 6.202, 13.359], [9.336, 6.486, 6.286], [7.905, 10.429, 8.591], [4.516, 6.293, 9.959], [2.366, 6.455, 7.481], [0.948, 1.643, 6.236], [5.677, 0.132, 12.481], [6.002, 0.861, 10.079], [7.331, 5.355, 7.351], [3.586, 4.835, 12.415], [8.602, 1.874, 5.762], [4.272, 3.672, 10.266], [1.222, 7.476, 8.026], [6.362, 3.542, 5.702], [3.753, 7.246, 7.127], [2.174, 0.802, 6.916], [5.453, 7.27, 10.806], [5.979, 4.816, 6.632], [10.334, 9.829, 8.511], [5.356, 10.391, 7.801], [4.13, 4.898, 9.229], [1.809, 9.721, 6.888], [1.022, 7.457, 15.448], [4.743, 3.844, 11.84], [3.577, 0.885, 6.096], [9.138, 0.896, 10.519], [5.416, 7.714, 15.08], [8.955, 8.661, 12.678], [8.545, 7.534, 8.482], [7.569, 5.22, 22.321], [2.422, 1.052, 20.464], [2.317, 6.339, 22.618], [3.946, 5.523, 18.947], [6.98, 5.946, 13.847], [9.319, 1.088, 22.619], [6.174, 1.629, 16.24], [7.567, 7.746, 22.129], [0.282, 0.341, 18.737], [4.067, 3.756, 23.718], [4.059, 2.499, 22.135], [5.817, 7.712, 24.081], [2.317, 1.091, 22.619], [9.07, 5.227, 17.651], [5.819, 6.338, 22.613], [4.066, 9.005, 23.716], [2.32, 4.905, 24.148], [6.768, 9.693, 16.668], [1.36, 6.228, 17.964], [0.564, 7.746, 22.132], [2.431, 4.507, 18.225], [4.177, 7.211, 19.921], [4.237, 0.026, 19.839], [5.82, 4.904, 24.141], [0.565, 2.497, 22.137], [7.596, 3.883, 15.525], [7.672, 5.333, 19.062], [5.818, 1.088, 22.618], [9.318, 2.461, 24.089], [2.315, 7.713, 24.087], [5.817, 10.152, 24.144], [2.318, 10.154, 24.145], [4.067, -0.026, 22.326], [7.567, 2.496, 22.134], [6.598, 3.7, 18.416], [9.388, 4.221, 15.997], [7.515, 2.272, 19.941], [0.727, 2.124, 19.984], [5.888, 3.784, 16.464], [2.147, 4.36, 16.104], [9.032, 6.623, 20.313], [0.567, 9.001, 23.716], [7.568, 9.001, 23.714], [9.318, 10.151, 24.146], [2.445, 1.915, 15.599], [1.729, 9.894, 16.505], [1.026, 4.313, 19.739], [0.519, 6.439, 19.761], [9.317, 1.535, 20.487], [7.568, -0.029, 22.327], [0.932, 1.151, 16.85], [7.514, 8.362, 20.201], [9.317, 7.71, 24.084], [2.018, 8.158, 17.25], [1.607, 2.463, 18.19], [7.569, 3.754, 23.714], [0.537, 8.428, 18.894], [9.316, 4.904, 24.143], [5.602, 9.046, 20.208], [0.568, 3.753, 23.721], [3.311, 8.792, 18.998], [5.816, 2.464, 24.086], [2.308, 6.677, 20.58], [0.568, -0.03, 22.326], [0.57, 5.218, 22.328], [2.316, 2.463, 24.091], [9.319, 6.337, 22.614], [4.059, 7.748, 22.132], [9.109, 9.447, 19.844], [4.066, 5.222, 22.326], [4.988, 0.35, 18.009], [7.916, 7.633, 15.769], [10.043, 5.573, 14.598], [10.139, 7.751, 13.361], [3.172, 3.216, 15.875], [7.432, 0.944, 18.329], [8.48, 3.998, 20.119], [5.775, 1.255, 20.501], [10.27, 9.584, 19.114], [7.529, 7.821, 18.177], [5.061, 2.396, 12.458], [7.977, 8.66, 16.943], [4.345, 3.544, 14.958], [4.867, 6.913, 16.097], [3.729, 7.353, 16.667], [6.173, 5.816, 12.765], [6.202, 6.514, 20.268], [6.066, 1.462, 12.526], [10.029, 2.389, 16.211], [3.914, 3.209, 17.288], [6.34, 0.605, 17.32], [5.53, 5.767, 16.472], [0.446, 6.752, 14.273], [6.124, 4.664, 12.042], [7.396, 1.748, 12.483], [9.27, 9.353, 16.994]]}, "run_times": ["melt and quench of 2 cells with the learned potential PET-MAD, 64 runs (168 atoms): 2,124 to 6,098 s each on 4 vCPUs (AMD EPYC, Intel Xeon).", "r²SCAN relaxation, 128 runs (168 atoms): 118 to 1,279 s each on 16 vCPUs (AMD EPYC, Intel Xeon).", "HSE06 single point, 4 runs (168 atoms): 417 to 1,063 s each on 16 vCPUs (AMD EPYC, Intel Xeon)."]}